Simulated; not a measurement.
{"formula": "Ta2Nb2In", "space_group": "C2/m", "property": "electric field gradients and quadrupole couplings", "method": {"name": "r²SCAN", "program": "dft", "known_error": "In our tests on 74 crystals, 83 quadrupole couplings of various elements lay typically 10% from the measured ones, and within 25% four times in five, though small ones can be far off."}, "notes": ["The gradients are for atoms at rest. Vzz is the tensor's principal value of largest size. A coupling is the size of eQVzz/h, for the isotope's tabulated quadrupole moment Q (Stone, IAEA, INDC(NDS)-0833, 2021).", "Spin–orbit coupling is left out, which can move the gradients at and beside Ta and In. In our tests it moved some heavy elements' by next to nothing, and Bi's in Bi₂Se₃ by over half."], "caution": "Some of these results are doubtful; see the notes after them.", "structure": {"cell": {"a": 13.751, "b": 4.732, "c": 2.894, "beta": 95.12}, "sites": [["Ta", "4i", 0.2088, 0, 0.7981], ["Nb", "4i", 0.396, 0, 0.5674], ["In", "2a", 0, 0, 0]], "relaxed_in": "r²SCAN", "starting_structure": "a calculated one from the Alexandria database"}, "values": {"sites": {"Ta": {"Vzz_1e21_V_per_m2": 21.7, "asymmetry": 0.46, "isotope": "181Ta", "quadrupole_coupling_size_MHz": 1666, "highest_NQR_line_MHz": 349}, "Nb": {"Vzz_1e21_V_per_m2": -5.54, "asymmetry": 0.28, "isotope": "93Nb", "quadrupole_coupling_size_MHz": 42.9, "highest_NQR_line_MHz": 7.1}, "In": {"Vzz_1e21_V_per_m2": 10.6, "asymmetry": 0.56, "Vzz_axis": "at 13° to its shortest bond (to In)", "isotope": "115In", "quadrupole_coupling_size_MHz": 197, "highest_NQR_line_MHz": 32.0}}}, "ground_state": {"method": "r²SCAN", "program": "dft", "energy_above_hull_meV_per_atom": 48, "magnetic_order": "none"}, "notes_on_the_results": {"notes": ["By Löwdin's projections, In's p orbital along the axis of Vzz holds 0.73 electrons, and the two across it 0.89 each on average. These counts move charge from anions to cations, so they compare only between sites with like neighbours, and to about 0.03 electron. In our tests an imbalance of under 0.2 electron followed the gradient poorly.", "At Ta and Nb, a coarser mesh of k-points may change the gradient by up to a quarter, or by 0.04 × 10²¹ V/m² where it is small."]}, "run_times": {"this_property": ["r²SCAN single point with electric field gradients, 2 runs (5 atoms): 12 s (2,176 k-points) and 24 s (4,320 k-points) on 16 vCPUs (AMD EPYC).", "r²SCAN single point (5 atoms, 1,008 k-points): 28 s on 4 vCPUs (AMD EPYC).", "Together these used 11 vCPU-minutes."]}}